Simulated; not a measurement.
{"material": "amorphous Al₁O₁.₂₉N₀.₁₄ on GaSb", "family": "amorphous insulators on silicon, germanium and other cubic channels", "design": {"channel": "GaSb", "host": "Al", "guest": null, "share": 0.3, "nitrogen": 0.1}, "what": "one periodic stack of amorphous Al₁O₁.₂₉N₀.₁₄ and GaSb(001), with two interfaces", "formula": "Al78Ga48N12O111Sb40", "method": "A stack is periodic, with two abrupt interfaces on GaSb(001), and has no native oxide, interlayer, hydrogen or fixed charge. Both of the channel's faces end in Ga. The insulator has just enough extra anions to take the electrons of the faces' cut bonds. The insulator was melted and quenched between the faces by the learned potential PET-MAD, with every mass set to 25 u, under restraints that keep the channel whole, its back bonds free of anions, the anions apart and the film unpolarised. Then r²SCAN relaxed it for up to about eight steps at one k-point, with the channel's inner planes held, and lined up the two sides by the potentials at their atoms. The insulator's edges are medians over 6 cells of the glass alone, which PET-MAD quenched and r²SCAN relaxed. They are from PBE0 with 1/ε∞ of exact exchange, in one snapshot of PET-MAD's zero-point and 300 K vibrations. The channel's edges are HSE06's at r²SCAN's lattice, with the valence edge raised as spin–orbit coupling raises r²SCAN's. The code is our DFT code, but for the channel's lattice and spin–orbit shift and the glass's ε∞, which are VASP's.", "check_against_measurements": {"summary": "This method failed its check, against internal photoemission from one group on 12 channels and photoemission from seven groups on silicon. Between channels, a change in the insulator's conduction edge over the channel's valence edge was 0.68 eV off (root mean square), where 0.5 was allowed and predicting no change gives 0.70. A change of insulator was 0.69 eV off for electrons, against 0.64, and 0.87 for holes, against 0.92. Without silica, both were about twice as far off as predicting no change. Against internal photoemission, the conduction edges of insulators other than silica lay 0.5 eV too low on silicon, on average, and 0.5 eV too high on germanium. Barriers for holes were 0.7 eV too high on average, and Al₂O₃'s and HfO₂'s on silicon 0.9 to 2.3 eV too high. Nine of the alloy channels weren't compared, SiGe among them. The channel's gap, which the barrier for electrons subtracts, is unchecked, as are the density, the permittivity and the bonds.", "properties": {}}, "caveats": ["The potential feels no long-range field, and it sets where the ions near the interface end up, and so the interface's dipole. Melting eight pairs again in r²SCAN moved their mean barriers by up to 0.7 eV, and the standard errors leave that out.", "A stack has a gap if r²SCAN gives it over 0.3 eV at its one k-point. The others are averaged in, and the mean is unsound if they are the majority.", "By our own rule, a cell is partly crystallised if its cations' strongest Bragg peak is over half a perfect crystal's. Glassy ones have 0.15 to 0.4 of it, and some lie between.", "The hybrid's gaps of these glasses can miss those of real films by about 2 eV either way. Silica's is 9.9 eV against a measured 8.9 (Afanas'ev and Stesmans, 2000)."], "against_photoemission": "This very pair wasn't compared. In the check's Al₂O₃ on GaSb, the insulator's conduction edge over the channel's valence edge is within 0.1 eV of one group's measured value, and the barrier for holes is 1.14 eV above what follows from that group's gap of the insulator. Nitrogen moves the valence edge, and this design may miss by another amount.", "this_stack": {"electron_barrier_ev": 2.266, "hole_barrier_ev": 3.697, "r2scan_gap_at_one_k_point_ev": 0.756}, "mean_of_all_stacks": {"electron_barrier_ev": 2.209, "hole_barrier_ev": 3.754, "percent_with_a_gap": 100.0}, "partly_crystallised": false, "strongest_bragg_peak_of_the_cations": 0.16, "mean_atom_of_the_channel_faces": {"bonds_to_insulator_anions": 2.0, "bonds_to_insulator_cations": 0.312, "bonds_along_the_face": 0.0, "share_with_under_four_bonds": 0.0}, "largest_force_left_ev_angstrom": 0.096, "quench_ps": 13.8, "structure_from_learned_potential": {"lattice_angstrom": [[12.272, 0.0, 0.0], [0.0, 12.272, 0.0], [0.0, 0.0, 33.305]], "sites_fractional": [["Ga", 0.0222, 0.0386, 0.4635], ["Ga", 0.248, 0.2266, 0.4544], ["Ga", 0.9801, 0.4943, 0.457], ["Ga", 0.2812, 0.7659, 0.4593], ["Ga", 0.4661, 0.9867, 0.4614], ["Ga", 0.7816, 0.2705, 0.462], ["Ga", 0.5631, 0.5376, 0.4654], ["Ga", 0.7478, 0.7482, 0.4609], ["Sb", 0.1357, 0.3844, 0.4174], ["Sb", 0.3807, 0.1219, 0.4089], ["Sb", 0.1292, 0.8814, 0.4187], ["Sb", 0.3965, 0.623, 0.4187], ["Sb", 0.6369, 0.3798, 0.4167], ["Sb", 0.8816, 0.1301, 0.414], ["Sb", 0.624, 0.8823, 0.4183], ["Sb", 0.8763, 0.635, 0.4115], ["Ga", 0.0063, 0.2575, 0.3697], ["Ga", 0.2463, 0.9957, 0.3673], ["Ga", 0.0084, 0.7576, 0.369], ["Ga", 0.2588, 0.5061, 0.3705], ["Ga", 0.5093, 0.259, 0.3685], ["Ga", 0.7516, 0.0032, 0.3703], ["Ga", 0.5042, 0.7552, 0.3698], ["Ga", 0.7528, 0.5024, 0.3677], ["Sb", 0.125, 0.125, 0.3224], ["Sb", 0.375, 0.375, 0.3224], ["Sb", 0.125, 0.625, 0.3224], ["Sb", 0.375, 0.875, 0.3224], ["Sb", 0.625, 0.125, 0.3224], ["Sb", 0.875, 0.375, 0.3224], ["Sb", 0.625, 0.625, 0.3224], ["Sb", 0.875, 0.875, 0.3224], ["Ga", 0.0, 0.0, 0.2764], ["Ga", 0.25, 0.25, 0.2764], ["Ga", 0.0, 0.5, 0.2764], ["Ga", 0.25, 0.75, 0.2764], ["Ga", 0.5, 0.0, 0.2764], ["Ga", 0.75, 0.25, 0.2764], ["Ga", 0.5, 0.5, 0.2764], ["Ga", 0.75, 0.75, 0.2764], ["Sb", 0.125, 0.375, 0.2303], ["Sb", 0.375, 0.125, 0.2303], ["Sb", 0.125, 0.875, 0.2303], ["Sb", 0.375, 0.625, 0.2303], ["Sb", 0.625, 0.375, 0.2303], ["Sb", 0.875, 0.125, 0.2303], ["Sb", 0.625, 0.875, 0.2303], ["Sb", 0.875, 0.625, 0.2303], ["Ga", 0.0, 0.25, 0.1842], ["Ga", 0.25, 0.0, 0.1842], ["Ga", 0.0, 0.75, 0.1842], ["Ga", 0.25, 0.5, 0.1842], ["Ga", 0.5, 0.25, 0.1842], ["Ga", 0.75, 0.0, 0.1842], ["Ga", 0.5, 0.75, 0.1842], ["Ga", 0.75, 0.5, 0.1842], ["Sb", 0.125, 0.125, 0.1382], ["Sb", 0.375, 0.375, 0.1382], ["Sb", 0.125, 0.625, 0.1382], ["Sb", 0.375, 0.875, 0.1382], ["Sb", 0.625, 0.125, 0.1382], ["Sb", 0.875, 0.375, 0.1382], ["Sb", 0.625, 0.625, 0.1382], ["Sb", 0.875, 0.875, 0.1382], ["Ga", 0.9941, 0.0073, 0.0889], ["Ga", 0.252, 0.2437, 0.0932], ["Ga", 0.001, 0.4947, 0.0916], ["Ga", 0.2379, 0.7617, 0.0955], ["Ga", 0.5114, 0.991, 0.0918], ["Ga", 0.7517, 0.2513, 0.0881], ["Ga", 0.5105, 0.4945, 0.0909], ["Ga", 0.7483, 0.7493, 0.0918], ["Sb", 0.1067, 0.3472, 0.0458], ["Sb", 0.3827, 0.12, 0.0516], ["Sb", 0.1285, 0.8862, 0.0466], ["Sb", 0.3635, 0.625, 0.058], ["Sb", 0.6363, 0.3777, 0.0374], ["Sb", 0.8588, 0.1216, 0.0345], ["Sb", 0.6228, 0.859, 0.0415], ["Sb", 0.8733, 0.6205, 0.0483], ["Ga", 0.9737, 0.2624, 0.9833], ["Ga", 0.2873, 0.9744, 0.0032], ["Ga", 0.0046, 0.7483, 0.0086], ["Ga", 0.2602, 0.4691, 0.0207], ["Ga", 0.4719, 0.2625, 0.0033], ["Ga", 0.7063, 0.0053, 0.9883], ["Ga", 0.4497, 0.7501, 0.0041], ["Ga", 0.7887, 0.4941, 0.9912], ["Al", 0.7356, 0.0558, 0.8928], ["Al", 0.2324, 0.9891, 0.8474], ["O", 0.9747, 0.881, 0.8937], ["Al", 0.5294, 0.4179, 0.7021], ["Al", 0.9304, 0.3191, 0.7124], ["Al", 0.1062, 0.5847, 0.8754], ["Al", 0.7994, 0.3343, 0.7839], ["Al", 0.3372, 0.552, 0.8403], ["O", 0.2055, 0.4017, 0.7762], ["O", 0.7636, 0.4558, 0.5452], ["O", 0.4938, 0.8278, 0.8307], ["O", 0.7981, 0.8167, 0.5034], ["O", 0.0047, 0.5938, 0.7112], ["O", 0.4379, 0.0431, 0.5141], ["O", 0.3466, 0.7849, 0.7599], ["N", 0.9961, 0.6073, 0.6024], ["O", 0.1719, 0.9156, 0.8063], ["O", 0.6297, 0.525, 0.7107], ["O", 0.8922, 0.3941, 0.9679], ["Al", 0.077, 0.8016, 0.8051], ["O", 0.8566, 0.9563, 0.575], ["Al", 0.2182, 0.8874, 0.7549], ["O", 0.4976, 0.8515, 0.9051], ["N", 0.1048, 0.1178, 0.5671], ["Al", 0.9646, 0.219, 0.8095], ["O", 0.8235, 0.4761, 0.7963], ["O", 0.4965, 0.2297, 0.6337], ["O", 0.2638, 0.3406, 0.679], ["Al", 0.8758, 0.8822, 0.933], ["O", 0.8413, 0.025, 0.862], ["O", 0.2081, 0.9603, 0.6293], ["Al", 0.9597, 0.4048, 0.9201], ["Al", 0.4047, 0.4917, 0.9635], ["O", 0.343, 0.5783, 0.7887], ["O", 0.5064, 0.2674, 0.5415], ["O", 0.7935, 0.4741, 0.6322], ["Al", 0.6445, 0.1279, 0.7668], ["O", 0.1133, 0.154, 0.6815], ["O", 0.5055, 0.4653, 0.5894], ["O", 0.922, 0.2755, 0.7626], ["O", 0.3543, 0.4693, 0.511], ["O", 0.2496, 0.082, 0.969], ["Al", 0.3396, 0.261, 0.7138], ["O", 0.3359, 0.2756, 0.82], ["Al", 0.1059, 0.4919, 0.7276], ["Al", 0.5452, 0.1378, 0.9142], ["O", 0.6931, 0.2826, 0.5959], ["O", 0.9193, 0.3528, 0.5708], ["Al", 0.3292, 0.459, 0.7575], ["Al", 0.0657, 0.724, 0.7094], ["O", 0.657, 0.0606, 0.7199], ["O", 0.344, 0.1061, 0.5866], ["O", 0.4531, 0.4725, 0.8497], ["Al", 0.2154, 0.0309, 0.5843], ["O", 0.6406, 0.0834, 0.5676], ["O", 0.0971, 0.6369, 0.9966], ["O", 0.1818, 0.7447, 0.5915], ["O", 0.1783, 0.5314, 0.5592], ["Al", 0.1399, 0.6051, 0.6042], ["N", 0.428, 0.3655, 0.7364], ["Al", 0.4707, 0.9569, 0.8644], ["Al", 0.6933, 0.5825, 0.5372], ["Al", 0.8938, 0.4228, 0.5258], ["Al", 0.1452, 0.5862, 0.9534], ["Al", 0.413, 0.0314, 0.775], ["Al", 0.777, 0.0129, 0.6961], ["Al", 0.1581, 0.796, 0.5424], ["Al", 0.5044, 0.368, 0.8811], ["Al", 0.2653, 0.6673, 0.7542], ["O", 0.4369, 0.4566, 0.6617], ["O", 0.2499, 0.2247, 0.9016], ["O", 0.5186, 0.7289, 0.6314], ["O", 0.0527, 0.5136, 0.9215], ["O", 0.7138, 0.9956, 0.787], ["Al", 0.8889, 0.7947, 0.8612], ["Al", 0.8786, 0.1371, 0.6436], ["O", 0.893, 0.3732, 0.4763], ["Al", 0.872, 0.5111, 0.8444], ["O", 0.1229, 0.9631, 0.7202], ["O", 0.7348, 0.2354, 0.5108], ["O", 0.5807, 0.0381, 0.9579], ["Al", 0.1562, 0.1966, 0.5247], ["O", 0.1117, 0.0655, 0.8674], ["Al", 0.6585, 0.6266, 0.7503], ["Al", 0.4101, 0.1056, 0.6377], ["O", 0.0595, 0.3734, 0.7018], ["O", 0.6414, 0.3995, 0.8626], ["O", 0.2301, 0.9249, 0.5444], ["Al", 0.2917, 0.5825, 0.5325], ["O", 0.4769, 0.9856, 0.6443], ["Al", 0.4405, 0.3655, 0.6189], ["O", 0.8455, 0.4216, 0.887], ["O", 0.207, 0.5032, 0.8501], ["Al", 0.4628, 0.4177, 0.5395], ["O", 0.9653, 0.0785, 0.8082], ["Al", 0.4795, 0.8058, 0.7782], ["Al", 0.134, 0.2873, 0.6682], ["Al", 0.3263, 0.1486, 0.9338], ["N", 0.3728, 0.0364, 0.83], ["Al", 0.2953, 0.4822, 0.673], ["O", 0.0106, 0.5092, 0.8469], ["Al", 0.8183, 0.7545, 0.6971], ["O", 0.1638, 0.7454, 0.673], ["O", 0.0252, 0.4915, 0.7723], ["Al", 0.1217, 0.2132, 0.8817], ["Al", 0.7362, 0.4555, 0.6811], ["Al", 0.4909, 0.6184, 0.5936], ["O", 0.5021, 0.4433, 0.9274], ["O", 0.0199, 0.2719, 0.9201], ["N", 0.3908, 0.8754, 0.9827], ["O", 0.9128, 0.8186, 0.9755], ["N", 0.965, 0.9987, 0.5109], ["Al", 0.4303, 0.1791, 0.8292], ["O", 0.9061, 0.0112, 0.666], ["O", 0.3786, 0.6409, 0.5661], ["Al", 0.9643, 0.0567, 0.5605], ["O", 0.1171, 0.3227, 0.5441], ["O", 0.2417, 0.1983, 0.7477], ["Al", 0.7413, 0.6656, 0.8994], ["O", 0.4829, 0.618, 0.9663], ["O", 0.2715, 0.8883, 0.8809], ["Al", 0.4016, 0.1661, 0.5408], ["Al", 0.199, 0.3999, 0.583], ["O", 0.6917, 0.2592, 0.769], ["O", 0.5713, 0.4906, 0.517], ["O", 0.7365, 0.8735, 0.7061], ["N", 0.2492, 0.5471, 0.7197], ["O", 0.2941, 0.2141, 0.51], ["O", 0.1783, 0.6686, 0.9132], ["O", 0.8186, 0.6479, 0.5632], ["O", 0.8013, 0.654, 0.7394], ["Al", 0.959, 0.6446, 0.5509], ["O", 0.4171, 0.0454, 0.9116], ["O", 0.3594, 0.6762, 0.867], ["O", 0.6784, 0.6305, 0.4848], ["Al", 0.6654, 0.7336, 0.6187], ["O", 0.3804, 0.8671, 0.4812], ["O", 0.8398, 0.4346, 0.7181], ["O", 0.4965, 0.2294, 0.8732], ["O", 0.3316, 0.3446, 0.5862], ["Al", 0.982, 0.9936, 0.8547], ["Al", 0.6456, 0.2143, 0.5492], ["O", 0.7034, 0.1993, 0.9036], ["O", 0.8369, 0.2716, 0.832], ["Al", 0.8561, 0.6099, 0.617], ["O", 0.5093, 0.9365, 0.7601], ["O", 0.7318, 0.0973, 0.6436], ["Al", 0.1033, 0.4354, 0.8149], ["N", 0.1368, 0.7497, 0.7576], ["O", 0.5982, 0.033, 0.8766], ["O", 0.2281, 0.7063, 0.5083], ["Al", 0.375, 0.9173, 0.5318], ["Al", 0.861, 0.9854, 0.7909], ["Al", 0.5893, 0.5268, 0.8409], ["Al", 0.7889, 0.386, 0.5906], ["O", 0.2644, 0.5134, 0.964], ["O", 0.9533, 0.8132, 0.7026], ["O", 0.3397, 0.1396, 0.6832], ["O", 0.9694, 0.5416, 0.5122], ["O", 0.1089, 0.325, 0.6188], ["Al", 0.9853, 0.9571, 0.7066], ["O", 0.1209, 0.1548, 0.475], ["O", 0.3928, 0.3957, 0.0024], ["O", 0.882, 0.0082, 0.7384], ["Al", 0.8992, 0.8776, 0.5286], ["N", 0.0924, 0.2798, 0.8291], ["Al", 0.9, 0.5442, 0.7484], ["O", 0.6142, 0.5693, 0.7943], ["Al", 0.195, 0.8248, 0.6339], ["O", 0.8763, 0.2505, 0.6727], ["O", 0.7224, 0.5761, 0.944], ["N", 0.7757, 0.6914, 0.6512], ["O", 0.7856, 0.8003, 0.9017], ["O", 0.7886, 0.9962, 0.9399], ["O", 0.3047, 0.9994, 0.7434], ["Al", 0.0287, 0.2591, 0.5828], ["O", 0.5062, 0.1426, 0.7836], ["O", 0.2212, 0.5143, 0.6312], ["Al", 0.7226, 0.9963, 0.5937], ["Al", 0.2362, 0.7563, 0.8784], ["Al", 0.6426, 0.2249, 0.6415], ["O", 0.6561, 0.8769, 0.6089], ["O", 0.4554, 0.2197, 0.9496], ["O", 0.4361, 0.8671, 0.5723], ["Al", 0.4713, 0.9418, 0.9452], ["Al", 0.5073, 0.8739, 0.6156], ["O", 0.6245, 0.6468, 0.5773], ["O", 0.6014, 0.7607, 0.7544], ["N", 0.9389, 0.8629, 0.8158], ["Al", 0.7542, 0.309, 0.8738], ["O", 0.6411, 0.3416, 0.676], ["O", 0.9196, 0.1598, 0.5952], ["Al", 0.5807, 0.5677, 0.9321], ["Al", 0.4917, 0.7398, 0.8727], ["N", 0.5989, 0.6342, 0.8822], ["O", 0.0124, 0.7782, 0.5367], ["Al", 0.2179, 0.2648, 0.794], ["Al", 0.6457, 0.9142, 0.7456], ["O", 0.8445, 0.6457, 0.8615], ["Al", 0.2133, 0.0841, 0.7107], ["O", 0.1201, 0.7156, 0.8459]]}, "structure_after_r2scan": {"lattice_angstrom": [[12.272, 0.0, 0.0], [0.0, 12.272, 0.0], [0.0, 0.0, 33.305]], "sites_fractional": [["Ga", 0.0183, 0.0339, 0.4635], ["Ga", 0.2406, 0.2251, 0.4543], ["Ga", 0.9737, 0.4908, 0.4571], ["Ga", 0.2767, 0.7611, 0.459], ["Ga", 0.4598, 0.9839, 0.461], ["Ga", 0.776, 0.2671, 0.4611], ["Ga", 0.5597, 0.5347, 0.4638], ["Ga", 0.7415, 0.745, 0.4599], ["Sb", 0.1326, 0.3849, 0.418], ["Sb", 0.3771, 0.1226, 0.4094], ["Sb", 0.1276, 0.8792, 0.4191], ["Sb", 0.3948, 0.6222, 0.4184], ["Sb", 0.6356, 0.379, 0.4159], ["Sb", 0.8797, 0.1283, 0.4139], ["Sb", 0.6201, 0.8823, 0.4185], ["Sb", 0.8741, 0.6338, 0.4116], ["Ga", 0.0051, 0.2567, 0.3699], ["Ga", 0.2454, 0.9946, 0.3675], ["Ga", 0.0073, 0.7563, 0.369], ["Ga", 0.2578, 0.5053, 0.3704], ["Ga", 0.5077, 0.2579, 0.3685], ["Ga", 0.7501, 0.0022, 0.3702], ["Ga", 0.5028, 0.7548, 0.3696], ["Ga", 0.7524, 0.5018, 0.3673], ["Sb", 0.125, 0.125, 0.3224], ["Sb", 0.375, 0.375, 0.3224], ["Sb", 0.125, 0.625, 0.3224], ["Sb", 0.375, 0.875, 0.3224], ["Sb", 0.625, 0.125, 0.3224], ["Sb", 0.875, 0.375, 0.3224], ["Sb", 0.625, 0.625, 0.3224], ["Sb", 0.875, 0.875, 0.3224], ["Ga", 0.0, 0.0, 0.2764], ["Ga", 0.25, 0.25, 0.2764], ["Ga", 0.0, 0.5, 0.2764], ["Ga", 0.25, 0.75, 0.2764], ["Ga", 0.5, 0.0, 0.2764], ["Ga", 0.75, 0.25, 0.2764], ["Ga", 0.5, 0.5, 0.2764], ["Ga", 0.75, 0.75, 0.2764], ["Sb", 0.125, 0.375, 0.2303], ["Sb", 0.375, 0.125, 0.2303], ["Sb", 0.125, 0.875, 0.2303], ["Sb", 0.375, 0.625, 0.2303], ["Sb", 0.625, 0.375, 0.2303], ["Sb", 0.875, 0.125, 0.2303], ["Sb", 0.625, 0.875, 0.2303], ["Sb", 0.875, 0.625, 0.2303], ["Ga", 0.0, 0.25, 0.1842], ["Ga", 0.25, 0.0, 0.1842], ["Ga", 0.0, 0.75, 0.1842], ["Ga", 0.25, 0.5, 0.1842], ["Ga", 0.5, 0.25, 0.1842], ["Ga", 0.75, 0.0, 0.1842], ["Ga", 0.5, 0.75, 0.1842], ["Ga", 0.75, 0.5, 0.1842], ["Sb", 0.125, 0.125, 0.1382], ["Sb", 0.375, 0.375, 0.1382], ["Sb", 0.125, 0.625, 0.1382], ["Sb", 0.375, 0.875, 0.1382], ["Sb", 0.625, 0.125, 0.1382], ["Sb", 0.875, 0.375, 0.1382], ["Sb", 0.625, 0.625, 0.1382], ["Sb", 0.875, 0.875, 0.1382], ["Ga", 0.9939, 0.0069, 0.0891], ["Ga", 0.2514, 0.2428, 0.0928], ["Ga", 0.9983, 0.4956, 0.0913], ["Ga", 0.2374, 0.7616, 0.0957], ["Ga", 0.5106, 0.9918, 0.0914], ["Ga", 0.7518, 0.2508, 0.0872], ["Ga", 0.5096, 0.4943, 0.0909], ["Ga", 0.7468, 0.7498, 0.0912], ["Sb", 0.1008, 0.3444, 0.0452], ["Sb", 0.3779, 0.1152, 0.0506], ["Sb", 0.1234, 0.8824, 0.0467], ["Sb", 0.3593, 0.6209, 0.0577], ["Sb", 0.6298, 0.3736, 0.0368], ["Sb", 0.8541, 0.1171, 0.0327], ["Sb", 0.6167, 0.8548, 0.04], ["Sb", 0.8674, 0.6173, 0.0475], ["Ga", 0.9653, 0.2617, 0.9843], ["Ga", 0.2788, 0.97, 0.0028], ["Ga", 0.9963, 0.7474, 0.0088], ["Ga", 0.2536, 0.4657, 0.0209], ["Ga", 0.4646, 0.2586, 0.002], ["Ga", 0.6983, 0.0011, 0.9863], ["Ga", 0.4415, 0.7445, 0.0031], ["Ga", 0.7782, 0.4897, 0.9914], ["Al", 0.7212, 0.047, 0.8902], ["Al", 0.2174, 0.9821, 0.8467], ["O", 0.961, 0.8763, 0.892], ["Al", 0.5143, 0.411, 0.7013], ["Al", 0.9113, 0.314, 0.7121], ["Al", 0.0929, 0.5775, 0.8752], ["Al", 0.7823, 0.3265, 0.7845], ["Al", 0.3237, 0.5439, 0.8396], ["O", 0.1868, 0.3943, 0.7745], ["O", 0.7557, 0.4524, 0.5445], ["O", 0.4781, 0.8216, 0.8296], ["O", 0.7899, 0.8128, 0.5027], ["O", 0.9894, 0.5865, 0.7111], ["O", 0.4278, 0.0406, 0.5136], ["O", 0.3307, 0.777, 0.7589], ["N", 0.9843, 0.6034, 0.6019], ["O", 0.1562, 0.908, 0.8058], ["O", 0.6127, 0.5205, 0.7098], ["O", 0.8827, 0.3899, 0.9682], ["Al", 0.0613, 0.7937, 0.8045], ["O", 0.8468, 0.9499, 0.5743], ["Al", 0.202, 0.8791, 0.7542], ["O", 0.4846, 0.8453, 0.9041], ["N", 0.0935, 0.1141, 0.5659], ["Al", 0.9498, 0.2121, 0.8087], ["O", 0.8071, 0.4682, 0.7965], ["O", 0.4846, 0.2217, 0.6327], ["O", 0.2452, 0.3336, 0.6801], ["Al", 0.8656, 0.8772, 0.9323], ["O", 0.8236, 0.0132, 0.8579], ["O", 0.1894, 0.9546, 0.6275], ["Al", 0.9477, 0.3996, 0.9198], ["Al", 0.3945, 0.4867, 0.9631], ["O", 0.3272, 0.5695, 0.7879], ["O", 0.4968, 0.2626, 0.5406], ["O", 0.7814, 0.4672, 0.6309], ["Al", 0.6275, 0.1194, 0.7663], ["O", 0.0966, 0.147, 0.6819], ["O", 0.494, 0.4569, 0.5883], ["O", 0.9046, 0.2703, 0.7624], ["O", 0.3469, 0.4632, 0.5109], ["O", 0.2398, 0.0771, 0.9686], ["Al", 0.3245, 0.2526, 0.7132], ["O", 0.3208, 0.2723, 0.8186], ["Al", 0.0905, 0.484, 0.7281], ["Al", 0.5337, 0.1315, 0.9126], ["O", 0.6815, 0.2755, 0.5949], ["O", 0.9065, 0.3424, 0.5696], ["Al", 0.3131, 0.4504, 0.7566], ["Al", 0.0497, 0.7165, 0.7089], ["O", 0.6398, 0.0537, 0.7191], ["O", 0.3324, 0.099, 0.5859], ["O", 0.4395, 0.465, 0.8493], ["Al", 0.2029, 0.0257, 0.5829], ["O", 0.6327, 0.0756, 0.5656], ["O", 0.0912, 0.64, 0.9953], ["O", 0.1703, 0.7391, 0.5911], ["O", 0.1675, 0.5251, 0.5588], ["Al", 0.1276, 0.5995, 0.6034], ["N", 0.4126, 0.358, 0.7353], ["Al", 0.4543, 0.951, 0.8637], ["Al", 0.6854, 0.5792, 0.5365], ["Al", 0.8861, 0.4178, 0.5255], ["Al", 0.1356, 0.5815, 0.9531], ["Al", 0.3962, 0.0242, 0.7741], ["Al", 0.7603, 0.0063, 0.6956], ["Al", 0.1505, 0.7898, 0.5415], ["Al", 0.4911, 0.3608, 0.8808], ["Al", 0.2496, 0.6594, 0.7536], ["O", 0.4215, 0.4486, 0.6607], ["O", 0.2371, 0.2161, 0.9002], ["O", 0.5072, 0.7217, 0.6309], ["O", 0.0404, 0.509, 0.9219], ["O", 0.6946, 0.9875, 0.7864], ["Al", 0.875, 0.7881, 0.8604], ["Al", 0.8653, 0.1297, 0.6438], ["O", 0.8878, 0.3692, 0.4758], ["Al", 0.8577, 0.5033, 0.8443], ["O", 0.1055, 0.956, 0.7203], ["O", 0.7241, 0.232, 0.5093], ["O", 0.5709, 0.0323, 0.9564], ["Al", 0.1464, 0.1952, 0.5241], ["O", 0.0965, 0.0588, 0.8665], ["Al", 0.6421, 0.6202, 0.7497], ["Al", 0.3965, 0.0985, 0.6371], ["O", 0.0413, 0.3664, 0.7023], ["O", 0.6283, 0.3929, 0.8621], ["O", 0.2218, 0.9191, 0.5434], ["Al", 0.2822, 0.5748, 0.5326], ["O", 0.4599, 0.9763, 0.6431], ["Al", 0.4276, 0.358, 0.6178], ["O", 0.8316, 0.4141, 0.8872], ["O", 0.1927, 0.4962, 0.8489], ["Al", 0.4588, 0.413, 0.5376], ["O", 0.9509, 0.0718, 0.8069], ["Al", 0.4636, 0.7986, 0.7772], ["Al", 0.1159, 0.2807, 0.6689], ["Al", 0.315, 0.1427, 0.9329], ["N", 0.3562, 0.0311, 0.829], ["Al", 0.2795, 0.4733, 0.6725], ["O", 0.9962, 0.4994, 0.8478], ["Al", 0.802, 0.7475, 0.6969], ["O", 0.148, 0.7412, 0.6727], ["O", 0.0088, 0.4874, 0.7729], ["Al", 0.1077, 0.2069, 0.8813], ["Al", 0.7207, 0.4544, 0.6796], ["Al", 0.4799, 0.6108, 0.5934], ["O", 0.4904, 0.437, 0.9268], ["O", 0.0085, 0.2669, 0.9198], ["N", 0.3809, 0.8694, 0.9821], ["O", 0.9068, 0.8216, 0.9757], ["N", 0.9564, 0.9952, 0.5104], ["Al", 0.4137, 0.174, 0.8279], ["O", 0.8902, 0.0039, 0.6665], ["O", 0.3653, 0.633, 0.5675], ["Al", 0.9542, 0.0509, 0.5602], ["O", 0.1052, 0.3191, 0.5446], ["O", 0.2268, 0.1896, 0.7475], ["Al", 0.7293, 0.6589, 0.899], ["O", 0.4721, 0.6126, 0.9653], ["O", 0.2588, 0.8811, 0.8796], ["Al", 0.3907, 0.1623, 0.5406], ["Al", 0.1851, 0.3944, 0.5845], ["O", 0.6761, 0.25, 0.7692], ["O", 0.5648, 0.4874, 0.5155], ["O", 0.7194, 0.8665, 0.7048], ["N", 0.2335, 0.5401, 0.7191], ["O", 0.2846, 0.2119, 0.5099], ["O", 0.1687, 0.6604, 0.912], ["O", 0.8072, 0.6455, 0.5629], ["O", 0.7851, 0.6479, 0.7396], ["Al", 0.9476, 0.6417, 0.5506], ["O", 0.4055, 0.039, 0.9109], ["O", 0.3468, 0.6692, 0.8655], ["O", 0.6726, 0.6272, 0.4839], ["Al", 0.6537, 0.7262, 0.6183], ["O", 0.3742, 0.8643, 0.4803], ["O", 0.8227, 0.4305, 0.7172], ["O", 0.4828, 0.2227, 0.8715], ["O", 0.3143, 0.3342, 0.5886], ["Al", 0.9681, 0.9863, 0.8529], ["Al", 0.6362, 0.2071, 0.548], ["O", 0.689, 0.1907, 0.9023], ["O", 0.8228, 0.2637, 0.8322], ["Al", 0.8448, 0.6031, 0.6165], ["O", 0.4917, 0.9292, 0.7587], ["O", 0.7178, 0.0915, 0.6431], ["Al", 0.0879, 0.4287, 0.8147], ["N", 0.1214, 0.7417, 0.7571], ["O", 0.5837, 0.0258, 0.8746], ["O", 0.2217, 0.7002, 0.5077], ["Al", 0.367, 0.9141, 0.531], ["Al", 0.8419, 0.9784, 0.7919], ["Al", 0.5753, 0.5198, 0.8403], ["Al", 0.7772, 0.3791, 0.5894], ["O", 0.2542, 0.5075, 0.9638], ["O", 0.9367, 0.8055, 0.7028], ["O", 0.3244, 0.1323, 0.6823], ["O", 0.959, 0.5384, 0.512], ["O", 0.092, 0.3188, 0.6196], ["Al", 0.9674, 0.9495, 0.7074], ["O", 0.1127, 0.154, 0.4742], ["O", 0.3851, 0.3912, 0.002], ["O", 0.8633, 0.9999, 0.7389], ["Al", 0.8915, 0.8733, 0.5277], ["N", 0.0779, 0.2728, 0.8284], ["Al", 0.8838, 0.5379, 0.7481], ["O", 0.5957, 0.5639, 0.7935], ["Al", 0.1765, 0.8198, 0.6334], ["O", 0.8592, 0.2429, 0.6729], ["O", 0.7112, 0.5708, 0.9434], ["N", 0.7618, 0.681, 0.6512], ["O", 0.7754, 0.7924, 0.9021], ["O", 0.7783, 0.992, 0.9373], ["O", 0.2882, 0.9908, 0.7425], ["Al", 0.0172, 0.2518, 0.5825], ["O", 0.4888, 0.1356, 0.7824], ["O", 0.2043, 0.5061, 0.631], ["Al", 0.7119, 0.9876, 0.5923], ["Al", 0.2234, 0.7489, 0.877], ["Al", 0.6307, 0.2201, 0.6407], ["O", 0.645, 0.8697, 0.6087], ["O", 0.4448, 0.2145, 0.9482], ["O", 0.434, 0.8589, 0.5692], ["Al", 0.4612, 0.9359, 0.9445], ["Al", 0.4952, 0.866, 0.6145], ["O", 0.613, 0.6388, 0.5768], ["O", 0.5856, 0.7543, 0.7532], ["N", 0.9233, 0.8543, 0.8144], ["Al", 0.7405, 0.3023, 0.8738], ["O", 0.6272, 0.3381, 0.6747], ["O", 0.9104, 0.1512, 0.5958], ["Al", 0.5693, 0.5612, 0.9313], ["Al", 0.4787, 0.7338, 0.8717], ["N", 0.5869, 0.6283, 0.8813], ["O", 0.0047, 0.7734, 0.5358], ["Al", 0.2018, 0.2579, 0.7932], ["Al", 0.6283, 0.9074, 0.7443], ["O", 0.8305, 0.6389, 0.8605], ["Al", 0.1969, 0.0763, 0.7104], ["O", 0.1054, 0.7083, 0.8454]]}, "definitions": "The barrier for holes is the channel's valence edge less the insulator's, and that for electrons is the insulator's conduction edge less the channel's. By our own rule, the glass's valence edge passes over one filled level for every 20 anions, which in oxides usually puts it 0.2 to 0.7 eV under the highest, and with nitrogen can put it further. Its conduction edge passes over up to as many empty levels that are spread over fewer than ten atoms.", "run_times": ["r²SCAN and HSE06 on the channel's crystal in our DFT code (8 atoms): 64 s on 16 vCPUs (AMD EPYC).", "melt, quench and vibrations of the glass with PET-MAD, 6 runs (124 atoms): 1,336 to 3,092 s each on 4 vCPUs (AMD EPYC, Intel Xeon).", "r²SCAN relaxation of the glass in our DFT code, 6 runs (124 atoms): 96 to 401 s each on 16 vCPUs (AMD EPYC, Intel Xeon).", "levels of the glass in our DFT code, once with HSE06 and twice with dielectric-dependent PBE0, 6 runs (124 atoms): 102 to 258 s each on 16 vCPUs (AMD EPYC, Intel Xeon).", "melt and quench of the insulator on the channel with PET-MAD, 10 runs (289 atoms): 699 to 4,412 s each on 16 vCPUs (AMD EPYC, Intel Xeon).", "r²SCAN relaxation of the stack in our DFT code, 10 runs (289 atoms): 236 to 620 s each on 16 vCPUs (AMD EPYC, Intel Xeon)."]}